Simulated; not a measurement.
{"formula": "Na2WO4", "space_group": "Fd-3m", "property": "relaxed structure and ground state", "method": {"name": "BLYP", "program": "dft", "in_general": "The crystal is relaxed with density functional theory in a plane-wave PAW code, using BLYP, a GGA functional, with spin. DFT starts from a learned potential's guess (PET-MAD or PET-OMat) where that lies near the starting structure, and from the starting structure too where the guess goes far. A few collinear magnetic orders are tried wherever a moment survives, and the relaxation keeps the starting symmetry unless such an order lowers it. All this is at 0 K, for perfectly ordered crystals, without zero-point energy, spin–orbit coupling, a Hubbard U or long-range dispersion forces."}, "structure": {"origin_choice": 2, "cell": {"a": 9.314}, "sites": [["Na", "16c", 0, 0, 0], ["W", "8b", 0.375, 0.375, 0.375], ["O", "32e", 0.2629, 0.2629, 0.2629]], "relaxed_in": "BLYP", "starting_structure": "a measured one from the Crystallography Open Database", "before_relaxation": {"space_group": "Fd-3m", "origin_choice": 2, "cell": {"a": 9.13}, "sites": [["Na", "16c", 0, 0, 0], ["W", "8b", 0.375, 0.375, 0.375], ["O", "32e", 0.2622, 0.2622, 0.2622]]}}, "values": {"volume_Å3_per_atom": 14.43, "density_g_per_cm3": 4.83, "formation_energy_eV_per_atom": -2.349, "band_gap_eV": 4.96, "least_direct_gap_eV": 4.96, "magnetic_order": "none"}, "measured": ["Measured at 298 K: a = 9.130 Å (Fortes, Acta Crystallographica E, 2015; COD 2240656). The relaxed volume is 6.2% larger. In the measured cell, the relaxed fractional coordinates put every atom within 0.02 Å of its measured place."], "notes_on_the_results": {"notes": ["Relaxed Na₂WO₄: space group Fd-3m, 14 atoms in the primitive cell, 14.43 Å³ per atom, 4.83 g/cm³", "Neighbours: Na has 6 O at 2.45 Å [NaO₆ octahedron, angles 85 to 95°]. W has 4 O at 1.81 Å [WO₄ tetrahedron]. O has 1 W at 1.81 Å and 3 Na at 2.45 Å. The shortest Na–Na distance is 3.29 Å and Na–W 3.86 Å.", "Formation energy: −2.349 eV per atom, from bcc Na (space group Im-3m), bcc W (space group Im-3m) and O₂ molecules.", "Magnetism: no moments survive from a start with parallel spins.", "Band gap (BLYP): 4.96 eV, direct, at Γ."]}, "run_times": {"this_calculation": ["BLYP single point, 2 runs (14 atoms): 4 s (4×4×4 k-mesh, spin-polarised) and 4 s (6×6×6 k-mesh) on 4 vCPUs.", "BLYP relaxation (14 atoms, 4×4×4 k-mesh, 7 steps): 16 s on 4 vCPUs (Intel Xeon).", "BLYP single point with band energies, 2 runs (14 atoms, 4×4×4 k-mesh): 5 s (bands at 2 k-points) and 8 s (bands at 32 k-points) on 4 vCPUs (Intel Xeon).", "Together these used 2.5 vCPU-minutes."]}}